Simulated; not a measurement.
{"formula": "AsS5Cl", "space_group": "P1", "property": "relaxed structure and formation energy", "method": {"name": "r²SCAN+rVV10", "program": "dft", "known_error": "On crystals of molecules or chains in our tests, it missed measured formation enthalpies by 0.07 eV per atom and volumes by 3% on average. Its competing phases and elements may have used any of our builds. Put on one zero, their energies agreed within 0.13 meV per atom in nine of ten, but about one magnetic run in fifty ended in another state."}, "notes": ["The hull is built from a list of measured and predicted phases of these elements, in the same method. Most of those were relaxed by a learned potential and then loosely by DFT, which in a few left the potential's cell as it was.", "A label such as S1 counts that element's sites, in the structure's order.", "The formation energy is relative to grey As, orthorhombic S₈ and Cl₂ molecules.", "Our list of phases has no other structure of this formula, so none was compared.", "The gap in r²SCAN+rVV10 is typically 20 to 30% too narrow, by our tests."], "caution": "Some of these results are doubtful; see the notes after them.", "structure": {"cell": {"a": 4.901, "b": 6.178, "c": 6.682, "alpha": 96.63, "beta": 98.71, "gamma": 112.63}, "sites": [["As", "1a", 0, 0, 0], ["S", "1a", 0.1611, 0.6995, 0.9905], ["S", "1a", 0.1903, 0.6345, 0.5023], ["S", "1a", 0.24, -0.0195, 0.5116], ["S", "1a", 0.88, -0.0081, 0.3185], ["S", "1a", 0.9153, 0.5039, 0.7062], ["Cl", "1a", 0.4576, 0.2944, 0.0958]], "relaxed_in": "r²SCAN+rVV10", "before_relaxation": {"source": "a calculated one from the Alexandria database", "space_group": "P1", "cell": {"a": 5.457, "b": 6.773, "c": 7.206, "alpha": 100.02, "beta": 97.04, "gamma": 112.36}, "sites": [["As", "1a", 0, 0, 0], ["S", "1a", 0.0975, 0.6962, 0.9438], ["S", "1a", 0.1736, 0.6885, 0.4887], ["S", "1a", 0.2204, 0.0053, 0.4866], ["S", "1a", 0.8992, 0.0008, 0.3023], ["S", "1a", 0.9002, 0.5709, 0.66], ["Cl", "1a", 0.419, 0.2621, 0.0836]]}}, "values": {"formation_energy_eV_per_atom": -0.184, "energy_above_hull_meV_per_atom": 30, "cohesive_energy_eV_per_atom": 3.01, "band_gap_eV": 2.18, "gap_is_direct": false, "least_direct_gap_eV": 2.39, "density_g_per_cm3": 2.48, "volume_Å3_per_atom": 25.89, "magnetic_order": "none", "dimensions_of_bonding": 1, "is_polar": true, "nearest_neighbours_Å": {"S–S": 2.04, "As–Cl": 2.21}, "neighbours": {"As": "1 Cl at 2.21 Å and 2 S at 2.28 and 2.29 Å [AsClS₂ trigonal pyramid]", "S1 and S4": "1 S at 2.04 to 2.05 Å and 1 As at 2.28 to 2.29 Å (S–S–As 99 to 106°)", "S2, S3 and S5": "2 S at 2.04 to 2.07 Å (105 to 110° apart)", "Cl": "1 As at 2.21 Å"}, "lowest_mixture_of_other_formulas": [{"formula": "S", "share_of_atoms": 0.571}, {"formula": "As2S3", "space_group": "P2_1/c", "share_of_atoms": 0.238, "formation_energy_eV_per_atom": -0.172, "structure_is_from": "the Materials Project"}, {"formula": "AsCl3", "space_group": "P2_12_12_1", "share_of_atoms": 0.191, "formation_energy_eV_per_atom": -0.905, "structure_is_from": "the Materials Project"}], "energy_above_that_mixture_meV_per_atom": 30}, "notes_on_the_results": {"notes": ["DFT reaches this structure both by itself and after a learned potential has taken the relaxation's first steps. No distortion of lower symmetry was looked for, except any that an order of spins or orbitals brings, so the crystal may be unstable against one.", "The crystal's relaxation moved far from the starting structure.", "The strongest bonds, judged by their lengths, form chains, and the shortest contact between those is S–Cl at 3.43 Å.", "No moments survive from a start with parallel spins.", "The band gap is indirect, from a point near k = (0.41, 0.2, 0.02) to the zone-boundary point k = (0, 0.5, −0.5). The least direct gap lies at a point near k = (−0.44, 0.44, 0.02). Here k is in the reciprocal axes of the conventional cell."]}, "run_times": {"relaxation_and_ground_state": ["The learned potential PET-MAD, first guess at the structure, which DFT may not use (7 atoms): 14 s on 4 vCPUs (Intel Xeon).", "r²SCAN+rVV10 single point, 2 runs (7 atoms, spin-polarised): 27 s (60 k-points) and 28 s (48 k-points) on 4 vCPUs (Intel Xeon).", "r²SCAN+rVV10 relaxation, 4 runs (7 atoms): from 8 s (40 k-points, 6 steps) to 20 s (60 k-points, 13 steps) on 16 vCPUs (Intel Xeon), summing to 56 s.", "r²SCAN+rVV10 single point with band energies (7 atoms, 60 k-points, bands at 180 k-points): 12 s on 16 vCPUs (Intel Xeon).", "r²SCAN+rVV10 single point with band energies, 2 runs (7 atoms, 60 k-points): 17 s (bands at 59 k-points) and 20 s (bands at 45 k-points) on 4 vCPUs (Intel Xeon).", "Together these used 25 vCPU-minutes."]}}